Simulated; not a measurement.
{"formula": "V2Mn3Si", "space_group": "Cmmm", "property": "magnetocrystalline anisotropy and orbital moments", "method": {"name": "r²SCAN with spin–orbit coupling, in the projected form, by second variation, summed by tetrahedra", "program": "dft", "known_error": "On 20 ferromagnetic metals in our tests, given their measured structures and orders, it had the measured easy direction for 16 and the anisotropy constant within a factor of two for 10, but another order can reverse its sign. r²SCAN has no unique form for spins that can tilt. On 60 random magnets with small cells, in the DFT code but with smearing, older PAW data and coarser k-meshes, the spin–orbit part in its multicollinear form, which we trust less, differed from the projected form's by a median of 21%, and had the other sign for 6. In the projected form, second variation came within 10% of self-consistent runs for 56 of the 58 of those that had both."}, "notes": ["The anisotropy field is 2K/M, the magnetic hardness is √(K/μ₀M²), and the bound on the energy product is for a coercivity as large as that field.", "The anisotropy is for 0 K, and includes the dipolar energy. We haven't tested the orbital moments against measurements.", "The remaining notes are on the crystal's structure and ground state.", "r²SCAN can give a metal moments that are too large, or that the real one lacks, and can choose the wrong order.", "r²SCAN's large moments on V or Mn made several metals' volumes over 5% too large in our tests."], "values": {"anisotropy_constant_MJ_per_m3": 0.13, "anisotropy_energy_meV_per_magnetic_atom": 0.013, "easy_axis": "a", "hard_axis": "c", "direction_is_clear_of_the_k_point_error": true, "anisotropy_field_T": 0.44, "magnetic_hardness_parameter": 0.56, "bound_on_the_energy_product_kJ_per_m3": 101, "spin_magnetisation_T": 0.71, "orbital_moments_μB": {"spins along a": {"V": -0.02, "Mn1": 0.013, "Mn2": 0.008, "Si": -0.002}, "spins along b": {"V": -0.02, "Mn1": 0.007, "Mn2": 0.011, "Si": -0.002}}}, "structure": {"cell": {"a": 4.094, "b": 12.367, "c": 3.146}, "sites": [["V", "4i", 0, 0.3385, 0], ["Mn", "2c", 0.5, 0, 0.5], ["Mn", "4j", 0, 0.1666, 0.5], ["Si", "2a", 0, 0, 0]], "relaxed_in": "r²SCAN", "starting_structure": "a calculated one from the Alexandria database"}, "ground_state": {"method": "r²SCAN", "program": "dft", "energy_above_hull_meV_per_atom": 38, "magnetic_order": "ferrimagnetic"}, "notes_on_the_results": {"notes": ["In the calculated order, spins are opposed in all of the Mn1–V pairs at 2.54 Å and in all of the Mn2–V pairs at 2.58 Å. An element's sites are numbered as they come in the structure. The real crystal's pattern can be another.", "Spin–orbit coupling is added to the collinear state by second variation. In r²SCAN the spin moments within atomic spheres are V −1.91, Mn1 3.06, Mn2 3.17, Si −0.06 μB. The magnetic atoms are taken to be those of V, Mn1 and Mn2.", "The easiest direction is a. Spins along b cost 0.0126 meV per magnetic atom more, and along c, the hardest, 0.0165. The barrier between the first two is K = 0.126 MJ/m³, to within about 0.006 from the k-points and how they are summed.", "In meV per magnetic atom, the energy along b less that along a is made of +0.0120 from spin–orbit coupling in second variation with smearing, +0.0012 from removing the smearing and −0.0006 from the dipolar fields between the atoms (without a sample's shape). Half the change in each element's spin–orbit energy is V +0.0019, Mn +0.0095, Si +0.0007. That splits what two elements cause together equally between them, and would add up to the first part if second order were exact.", "Orbital moments are means over a site's atoms, projected on orthogonalised (Löwdin) atomic orbitals, in second variation, and positive where parallel to the atom's spin.", "The dipolar part is summed over the spin density of the run without spin–orbit coupling. It leaves out each atom's field on itself, taking an atom to be all the points that lie nearest to it.", "In its projected form, r²SCAN sees the spin density only along the direction that is being tested, so a tilt of the spins away from that direction has no exchange field.", "The finest k-mesh has 3,888 points. The directions' energies are summed on it by tetrahedra, which have no smearing but converge more slowly with the k-mesh. The density, the spin and orbital moments and the elements' shares have a Gaussian smearing of 0.1 eV. The PAW data and the cutoff, of 528 eV, are the defaults of the DFT code."]}, "run_times": {"this_property": ["r²SCAN single point (6 atoms, 486 k-points, spin-polarised): 18 s on 4 vCPUs (Intel Xeon).", "NumPy and SciPy, dipolar sum over the spin density: 3 s on 4 vCPUs (Intel Xeon).", "r²SCAN single point with force-theorem magnetic anisotropy, continued from the converged state (6 atoms, 486 k-points, 3,888-point k-mesh for the non-self-consistent bands, spin-polarised): 2.2 min on 4 vCPUs (Intel Xeon).", "Together these used 10 vCPU-minutes."]}}